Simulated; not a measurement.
{"formula": "Zn4FeSe5", "space_group": "Cm", "property": "magnetic ordering temperature, exchange couplings and magnons", "method": {"name": "r²SCAN linear response, with a classical Monte Carlo", "program": "The DFT code and UppASD 6.0.2", "known_error": "On insulators it came within a fifth of the measured ordering temperature for 10 of 16 in our first test, but within a quarter for only 3 of 11 in a second, where it gave 0.5 to 5 times the measured one."}, "notes": ["These values belong to the calculated collinear order, which may well not be the real one, and another order would have others.", "The spins are turned slightly, with all the electrons free to relax, and the energy is mapped on E = −Σ J e·e over pairs of unit vectors, so a positive J favours parallel spins.", "The response is on a k-mesh of 72 points, with 212 empty bands and a smearing of 0.05 eV.", "The model leaves out anisotropy, which can hold a collinear order against a small gain.", "The Curie–Weiss temperature is much rougher than an ordering temperature, and can have the wrong sign where couplings compete.", "A coupling's neighbours are the number of such pairs that an atom of its first site has, on average.", "With the same couplings, quantum spins S would have mean-field and Curie–Weiss temperatures (S + 1)/S times as large as these classical ones.", "For Cr, Mn, Fe and Ni, r²SCAN's couplings are about 1.1 to 1.7 times too strong (judging by Alaei et al., arXiv:2504.15764). Classical spins order too low, which partly hides that in the temperature.", "The remaining notes are on the crystal's structure and ground state.", "r²SCAN can choose the wrong magnetic order, or give one to a crystal that really has none."], "caution": "Some of these results are doubtful; see the notes after them.", "values": {"neel_temperature_K": null, "mean_field_temperature_K": 258, "curie_weiss_temperature_K": -264, "model_keeps_the_order": false, "magnon_bandwidth_meV": null, "mean_spins_with_what_they_induce_μB": {"Fe": 3.88}, "chief_couplings": [{"pair": "Fe–Fe", "distance_Å": 4.01, "neighbours": 2, "spins": "opposed", "J_meV": -33.3}, {"pair": "Fe–Fe", "distance_Å": 6.95, "neighbours": 4, "spins": "half opposed", "J_meV": -0.23}, {"pair": "Fe–Fe", "distance_Å": 8.01, "neighbours": 2, "spins": "parallel", "J_meV": -0.11}, {"pair": "Fe–Fe", "distance_Å": 10.6, "neighbours": 8, "spins": "25% opposed", "J_meV": -0.08}]}, "structure": {"cell": {"a": 13.308, "b": 4.005, "c": 9.825, "beta": 119.6}, "sites": [["Zn", "2a", 0, 0, 0], ["Zn", "2a", 0.1999, 0, 0.7983], ["Zn", "2a", 0.3999, 0, 0.5999], ["Zn", "2a", 0.6009, 0, 0.3998], ["Fe", "2a", 0.7991, 0, 0.1976], ["Se", "2a", 0, 0, 0.2493], ["Se", "2a", 0.2002, 0, 0.0491], ["Se", "2a", 0.4001, 0, 0.8496], ["Se", "2a", 0.5996, 0, 0.649], ["Se", "2a", 0.8001, 0, 0.4489]], "relaxed_in": "r²SCAN", "starting_structure": "a guess, made by putting other elements into another crystal's structure, and relaxing or resizing it with learned potentials"}, "ground_state": {"method": "r²SCAN", "program": "dft", "energy_above_hull_meV_per_atom": 33, "magnetic_order": "antiferromagnetic"}, "notes_on_the_results": {"notes": ["In this calculation it is an insulator.", "All of one atom's couplings add up to: Fe +66.4 meV. In such a sum each counts as positive where it favours this order. The model fades them out between 7 and 14 Å, and each sum is of the faded ones, though the chief couplings are given whole. In the model, parallel spins lie 67 meV per spin above this order, with the structure held.", "Cooled in UppASD, the model ends in a spiral or canted state, 0.10 meV per spin below this order. That gain is 0.3% of the cooled state's energy. In that state the Fe–Fe pairs at 6.95 Å that are opposed in this order have a mean cosine of −0.04, and the Fe–Fe pairs at 6.95 Å that are parallel in this order have a mean cosine of +0.04.", "In a classical Monte Carlo (UppASD) the cooled state orders at 12 K, against 258 K in mean field. Since that state isn't the collinear order that was calculated, only the mean-field figure, which is nearly the same for both, is given as a value. Its couplings of over a twentieth of the strongest join the spins only into chains. The Monte Carlo's figure then rests on what little holds the order together, and on the shape of the sample that was simulated, so it isn't given as a value. Whether and where the real crystal orders would also depend on quantum fluctuations and on the anisotropy, which is left out.", "The remaining notes are on the crystal's structure and ground state.", "In its magnetic order, a distortion strains the crystal by up to 0.7% and shifts atoms by up to 0.02 Å, which is averaged out in the structure that is given.", "Without a U, the gap in r²SCAN of a compound with moments on an open d shell can be several times too narrow."]}, "run_times": {"this_property": ["r²SCAN single point (20 atoms, 36 k-points, spin-polarised, light settings): 15 s on 16 vCPUs (AMD EPYC).", "r²SCAN single point with exchange couplings (20 atoms, 72 k-points, spin-polarised): 12 min on 32 vCPUs (AMD EPYC).", "UppASD, classical Heisenberg Monte Carlo temperature scan with the model's ground state (2 spins and 52 couplings per cell, supercells of some thousands of spins): 59 s on 16 vCPUs (AMD EPYC).", "Together these used 6.5 vCPU-hours."]}}